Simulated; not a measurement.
{"formula": "CrV3Se8", "space_group": "R-3m", "property": "orbital make-up of the electronic states", "method": {"name": "r²SCAN+rVV10, with Löwdin's projections of the states", "program": "our DFT code", "known_error": "In our tests on 61 crystals, our DFT code and VASP agreed within 0.05 eV on a centre and 1 point on a share nine times in ten, but another choice of orbitals often changes a share by 10 to 60% of itself, and typically moves a centre by 0.1 eV, or by 0.3 for an early metal's d and 0.7 for a metal's p."}, "notes": ["Our DFT code projects the states on free atoms' orbitals, made orthogonal by Löwdin's method, and our own script averages over energy, so counts and shares are approximate.", "A shell's centre is the mean energy of the middle 80% of its filled states, over all its element's atoms, and its marks are the means around their 10% and 90% points. Its count includes its share of the bonds, so a formally empty shell has one too.", "Energies are from the Fermi level, and states are counted down to −17 eV. A shell may have gaps between its marks, so its centre is a mean and needn't be a level. Weight in a distant band can pull a mark far out, and the centre too.", "Densities of states are of both spins, and are converged to about 5%, except beside narrow peaks and in dips. Those at the Fermi level are averaged over about 0.1 eV, so beside a steep edge they take in its tail.", "The rest of the states lies in shells that aren't named, such as most elements' outer s, or in no orbital, as between the atoms. Most metals' empty p shells aren't projected on, so their neighbours' counts and shares take in part of that weight.", "These states are calculated without spin–orbit coupling, which would split Se 4p.", "The remaining notes are on the crystal's structure and ground state.", "Without a U, r²SCAN+rVV10 can turn an insulating sulfide or selenide with moments into a metal, as r²SCAN did GaV₄S₈ in our tests, though most such metals had no gap in HSE06 either.", "r²SCAN+rVV10 can give a metal moments that are too large, or that the real one lacks, and can choose the wrong order."], "caution": "The crystal's structure or ground state is in some doubt; see the notes after the results.", "structure": {"cell": {"a": 6.758, "c": 18.969}, "sites": [["Cr", "3a", 0, 0, 0], ["V", "9e", 0.5, 0, 0], ["Se", "6c", 0, 0, 0.2522], ["Se", "18h", 0.1662, 0.8338, 0.0816]], "relaxed_in": "r²SCAN+rVV10", "starting_structure": "a calculated one from the Alexandria database"}, "values": {"filled_shells": {"Cr 3d": {"electrons_per_atom": 4.9, "centre_eV": -2.09, "lower_mark_eV": -5.2, "upper_mark_eV": -0.5}, "V 3d": {"electrons_per_atom": 3.8, "centre_eV": -2.27, "lower_mark_eV": -5.6, "upper_mark_eV": -0.3}, "Se 4p": {"electrons_per_atom": 4.4, "centre_eV": -2.97, "lower_mark_eV": -4.9, "upper_mark_eV": -1.0}}, "states_at_the_fermi_level_per_eV_per_atom": 0.56, "mean_states_per_eV_per_atom_in_ranges_from_the_fermi_level": {"−1.5 to 0 eV": 0.66, "−0.3 to 0 eV": 0.59, "0 to 0.3 eV": 0.39, "0 to 1.5 eV": 0.51}, "shares_at_the_fermi_level_percent": {"V 3d": 57, "Se 4p": 34, "Cr 3d": 6, "the rest": 2}, "states_at_the_fermi_level_per_eV_per_atom_of_its_element": {"Cr 3d": 0.43, "V 3d": 1.28, "Se 4p": 0.28}}, "ground_state": {"method": "r²SCAN+rVV10", "program": "our DFT code", "energy_above_hull_meV_per_atom": 35, "magnetic_order": "ferrimagnetic", "kind_of_order_is_decided_in_this_method": false}, "notes_on_the_results": {"notes": ["Within 1.5 eV of the Fermi level the density of states, per eV and atom and averaged over about 0.1 eV, is highest (1.12) at +0.75 eV. It stays above half of that from +0.58 to +1.08 eV. Within 1.5 eV of the Fermi level it is lowest (0.21) at +1.25 eV.", "The remaining notes are on the crystal's structure and ground state.", "The magnetic order is undecided, since the lowest states are too close to rank with confidence.", "Against the structure on which the magnetic orders were first compared, the lowest one's relaxation strains the crystal by up to 1.3%."]}, "run_times": {"this_property": ["Our DFT code, r²SCAN+rVV10 single point with density of states (12 atoms, 7×7×7 k-mesh, 12×12×12 k-mesh for the density of states, spin-polarised): 77 s on 16 vCPUs (AMD EPYC)."]}}